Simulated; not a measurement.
{"case": "Na as an interstitial at the interface of Si on Si₀.₇₅Ge₀.₂₅(001)", "method": "The results below are calculated by density functional theory, and not measured. Each follows the name of its functional. The learned potential PET-MAD relaxed 135 starting structures. From its lowest, the roomiest holes and displacements of the best, r²SCAN in our DFT code (PAW, 500 eV, Gaussian smearing of 0.1 eV) relaxed 32 to 0.02 eV/Å on a shifted 3×3 k-mesh, and gave the listed sites' values on 7×7. The cell keeps the clean superlattice's size. HSE06, also in our DFT code, ran on the whole cell at r²SCAN's structures. Its value is its difference from r²SCAN on 3×3, added to r²SCAN's. Taking that on 2×2 instead moves the energies and shifts that are given by up to 0.01 eV. Band edges are the bulk crystal's in the same functional, placed in the cell by the potential at its atoms. For the lower density, only each region's lowest site, and any undistorted rival of a distorted one, were relaxed again by r²SCAN in a wider cell, with spin where they had it and values on 4×4. The meshes leave a change of under about 0.03 eV between the densities unresolved. A site has spin only where a moment is given. Nothing has spin–orbit coupling.", "check_against_measurements": "Eight partition energies, of B, P and As between Si or Ge and SiGe and of Be and Zn at junctions on GaAs and InP, were compared with values worked out from measured concentrations, after scaling to the measured alloy where that differed. r²SCAN had the preferred side right in all eight and missed them by 0.05 eV (root mean square), and HSE06 by 0.07 eV, against 0.12 eV for guessing no preference. Arsenic was tested only against Ge, and the values on Si are means over two ordered alloys, of which that with 25% Ge gave P no preference. No measurement tested the segregation energies to the interface itself, the shifts, the offsets, any interstitial, any other dopant or host, or any other sort of junction.", "numerical_checks": "In 13 cases at such junctions, r²SCAN single points in VASP came within 0.02 eV of our DFT code's for one segregation energy each and any shift, and a finer k-mesh moved those by up to 0.02 eV. A longer search found no lower site for that energy. In eight more, with Li, Na, Cu, Br, Tl, Pb, Sc and Cd, r²SCAN in VASP came within 0.03 eV.", "limits": "This is one ordered interface at 0 K, with one dopant atom in each cell. It has no steps, dislocations, vacancies, clusters or second phases, which can dominate a real sample, and nothing tests whether so much of the dopant would dissolve.", "interface": "Calculated figures here are r²SCAN's, unless another method is named. The cell is a coherent (001) superlattice of 27 Å of Si₀.₇₅Ge₀.₂₅ and 27 Å of Si, in the diamond structure, at r²SCAN's lattice constant of Si₀.₇₅Ge₀.₂₅ (a = 5.495 Å). The Si is stretched by 0.9% in the plane. The Si₀.₇₅Ge₀.₂₅ is an ordered stand-in for the random alloy, in which every atom has one Ge and three Si neighbours. Its planes come in pairs, alternately of pure Si and half Ge, and it ends at both faces in one plane of pure Si. The atoms and the period were relaxed in r²SCAN from the ideal lattice's sites. No intermixed or stepped interface was tried, and there are no dislocations.", "definitions": "The segregation energy is that of the cell with Na on the lowest site found at the interface, less that with it on the lowest found in one side's interior, both as an interstitial. It is negative where the dopant prefers the interface, which reaches from about 2.8 Å under the boundary to 2.7 Å over it. The boundary is the height at which Si₀.₇₅Ge₀.₂₅, below, meets Si. The energies in sites count from that lowest site at the interface. Every cell is neutral and has one dopant, so in an interior too the dopants form a sheet. Its carriers can pass to the other side, 1 to 2 nm away, so that reference isn't a bulk crystal's at a set Fermi level. The shift is the rise that the dopant gives to the bands of Si against those of Si₀.₇₅Ge₀.₂₅, from the electrostatic potential at each side's deep atoms, followed along its slope to the boundary. Only one of the cell's two interfaces is doped. An offset is the edge of Si less that of Si₀.₇₅Ge₀.₂₅. Na was also tried in place of Ge or Si, with DFT only where the potential put that near the lowest. Sites that replace different atoms are compared at the chemical potentials that the crystals Si₃Ge and Si set.", "warnings": ["The alloy is one ordered arrangement. In r²SCAN two such alloys on Si departed from a steady trend with Ge by about 0.1 eV in the conduction offset and 0.06 eV in donors' energies, so smaller values needn't have a random alloy's sign."], "dopant_density_in_1e14_per_cm2": 1.66, "segregation_energy_eV": {"from the interior of Si₀.₇₅Ge₀.₂₅": {"r2SCAN": 0.01, "HSE06": 0.01}, "from the interior of Si": {"r2SCAN": -0.15, "HSE06": -0.15}}, "band_offset_shift_eV": {"r2SCAN": null, "HSE06": null}, "lowest_site_at_the_interface": {"relaxed_in": "r2SCAN", "place": "the interface", "sort": "as an interstitial", "height_over_the_boundary_A": -2.1, "neighbours": "3 Ge at 2.52 to 2.80 Å and 7 Si at 2.53 to 2.83 Å"}, "partition_energy_eV": {"inside Si less inside Si₀.₇₅Ge₀.₂₅": {"r2SCAN": 0.16, "HSE06": 0.16}}, "band_offsets_eV": {"r2SCAN": {"clean": {"valence": -0.06, "conduction": -0.06}}, "HSE06": {"clean": {"valence": -0.09, "conduction": -0.06}}}, "at_a_lower_density_in_r2SCAN": {"dopant_density_in_1e14_per_cm2": 0.83, "segregation_energy_eV": {"from the interior of Si₀.₇₅Ge₀.₂₅": 0.0, "from the interior of Si": -0.13}, "band_offset_shift_eV": null, "neighbours_at_the_interface": "3 Ge at 2.53 to 2.81 Å and 7 Si at 2.54 to 2.81 Å"}, "sites": [{"relaxed_in": "r2SCAN", "place": "the interior of Si₀.₇₅Ge₀.₂₅", "sort": "as an interstitial", "height_over_the_boundary_A": -15.8, "neighbours": "3 Ge at 2.52 to 2.83 Å and 7 Si at 2.53 to 2.80 Å", "counts_as_the_interface": false, "energy_eV": {"r2SCAN": -0.01, "HSE06": -0.01}}, {"relaxed_in": "r2SCAN", "place": "the interior of Si₀.₇₅Ge₀.₂₅", "sort": "as an interstitial", "height_over_the_boundary_A": -13.1, "neighbours": "3 Ge at 2.52 to 2.80 Å and 7 Si at 2.53 to 2.83 Å", "counts_as_the_interface": false, "energy_eV": {"r2SCAN": -0.01}}, {"relaxed_in": "r2SCAN", "place": "the interface", "sort": "as an interstitial", "height_over_the_boundary_A": -2.1, "neighbours": "3 Ge at 2.52 to 2.80 Å and 7 Si at 2.53 to 2.83 Å", "counts_as_the_interface": true, "energy_eV": {"r2SCAN": 0.0, "HSE06": 0.0}, "band_offset_shift_eV": {"r2SCAN": null, "HSE06": null}}, {"relaxed_in": "r2SCAN", "place": "the interface", "sort": "as an interstitial", "height_over_the_boundary_A": -0.7, "neighbours": "2 Ge at 2.52 to 2.81 Å and 8 Si at 2.52 to 2.83 Å", "counts_as_the_interface": true, "energy_eV": {"r2SCAN": 0.04, "HSE06": 0.04}, "band_offset_shift_eV": {"r2SCAN": null, "HSE06": null}}, {"relaxed_in": "r2SCAN", "place": "the interface", "sort": "as an interstitial", "height_over_the_boundary_A": -0.7, "neighbours": "1 Ge at 2.50 Å and 9 Si at 2.51 to 2.83 Å", "counts_as_the_interface": true, "energy_eV": {"r2SCAN": 0.15}, "band_offset_shift_eV": {"r2SCAN": null}}, {"relaxed_in": "r2SCAN", "place": "the interface", "sort": "as an interstitial", "height_over_the_boundary_A": 0.7, "neighbours": "9 Si at 2.51 to 2.81 Å and 1 Ge at 2.78 Å", "counts_as_the_interface": true, "energy_eV": {"r2SCAN": 0.11}, "band_offset_shift_eV": {"r2SCAN": null}}, {"relaxed_in": "r2SCAN", "place": "the interior of Si", "sort": "as an interstitial", "height_over_the_boundary_A": 14.2, "neighbours": "10 Si at 2.51 to 2.80 Å", "counts_as_the_interface": false, "energy_eV": {"r2SCAN": 0.15, "HSE06": 0.15}}], "change_in_an_electrons_potential_energy": {"about": "In r²SCAN, with the dopant on that lowest site: the median over the other atoms in slices of 4 Å, against the deep atoms of Si₀.₇₅Ge₀.₂₅.", "height_over_the_boundary_A": [-25, -22, -19, -14, -10, -6, -2, 2, 6, 10, 14, 18, 22, 26], "eV": [0.08, 0.07, 0.05, 0.02, -0.05, -0.21, -0.37, -0.18, -0.02, 0.05, 0.08, 0.09, 0.09, 0.09]}, "why_null": ["For r²SCAN's shift, HSE06's shift, the lower density's shift and a shift in sites: the doped cell has a partly filled band or bent bands, so that the shift depends on where it's read."], "structures": {"about": "Cartesian positions in Å, both relaxed in r²SCAN. The doped one has the lowest site at the interface, and began from PET-MAD's relaxed structure. Atoms count from 1.", "cell": [[7.7711, 0.0, 0.0], [0.0, 7.7711, 0.0], [0.0, 0.0, 54.504]], "boundary_z": 27.49, "clean": ["Si 3.889 1.916 0.688", "Si 0.004 5.802 0.689", "Si 3.889 5.855 0.688", "Si 0.003 1.969 0.688", "Ge -0.028 0.000 2.053", "Ge 3.858 3.886 2.053", "Si 3.914 0.000 2.068", "Si 0.029 3.886 2.067", "Ge 1.962 0.000 3.456", "Ge 5.848 3.885 3.457", "Si 5.813 0.000 3.469", "Si 1.928 3.885 3.469", "Si 1.944 1.959 4.836", "Si 5.830 5.844 4.836", "Si 1.944 5.811 4.836", "Si 5.830 1.926 4.836", "Si 3.887 1.922 6.182", "Si 0.001 5.807 6.182", "Si 3.887 5.848 6.182", "Si 0.001 1.963 6.182", "Ge -0.022 -0.001 7.554", "Ge 3.863 3.885 7.553", "Si 3.906 0.000 7.556", "Si 0.021 3.885 7.557", "Ge 1.964 0.000 8.957", "Ge 5.849 3.885 8.956", "Si 5.809 -0.001 8.958", "Si 1.924 3.885 8.958", "Si 1.942 1.961 10.330", "Si 5.828 5.847 10.330", "Si 1.942 5.809 10.330", "Si 5.828 1.923 10.330", "Si 3.885 1.923 11.676", "Si -0.001 5.808 11.676", "Si 3.885 5.848 11.676", "Si -0.001 1.962 11.676", "Ge -0.023 -0.001 13.049", "Ge 3.862 3.885 13.049", "Si 3.903 0.000 13.050", "Si 0.018 3.885 13.050", "Ge 1.962 0.001 14.452", "Ge 5.848 3.886 14.452", "Si 5.807 0.000 14.451", "Si 1.921 3.886 14.451", "Si 1.941 1.963 15.825", "Si 5.825 5.848 15.825", "Si 1.940 5.809 15.825", "Si 5.826 1.924 15.824", "Si 3.883 1.924 17.171", "Si -0.003 5.810 17.170", "Si 3.883 5.848 17.171", "Si -0.003 1.963 17.170", "Ge -0.023 0.000 18.544", "Ge 3.862 3.886 18.544", "Si 3.902 0.001 18.543", "Si 0.016 3.886 18.543", "Ge 1.963 0.001 19.948", "Ge 5.847 3.886 19.947", "Si 5.805 0.001 19.944", "Si 1.919 3.886 19.944", "Si 1.940 1.965 21.319", "Si 5.826 5.849 21.319", "Si 1.940 5.808 21.319", "Si 5.825 1.923 21.319", "Si 3.882 1.927 22.665", "Si -0.003 5.813 22.665", "Si 3.882 5.846 22.665", "Si -0.003 1.960 22.665", "Ge -0.020 0.001 24.044", "Ge 3.865 3.887 24.044", "Si 3.900 0.001 24.032", "Si 0.014 3.886 24.032", "Ge 1.969 0.000 25.447", "Ge 5.855 3.885 25.448", "Si 5.799 0.000 25.433", "Si 1.913 3.886 25.433", "Si 1.939 1.969 26.813", "Si 5.825 5.856 26.812", "Si 1.939 5.802 26.813", "Si 5.825 1.916 26.813", "Si 3.882 1.950 28.161", "Si -0.003 5.835 28.162", "Si 3.882 5.821 28.161", "Si -0.003 1.936 28.161", "Si 0.005 0.000 29.520", "Si 3.891 3.885 29.520", "Si 3.876 0.000 29.507", "Si -0.009 3.886 29.508", "Si 1.943 0.000 30.871", "Si 5.829 3.885 30.871", "Si 5.824 0.000 30.859", "Si 1.938 3.885 30.859", "Si 1.941 1.946 32.217", "Si 5.827 5.831 32.217", "Si 1.941 5.825 32.217", "Si 5.827 1.940 32.217", "Si 3.884 1.944 33.569", "Si -0.001 5.829 33.568", "Si 3.884 5.827 33.568", "Si -0.002 1.942 33.569", "Si 0.000 0.000 34.921", "Si 3.885 3.886 34.921", "Si 3.883 0.000 34.919", "Si -0.002 3.886 34.919", "Si 1.942 0.000 36.273", "Si 5.828 3.885 36.273", "Si 5.827 0.000 36.271", "Si 1.941 3.885 36.271", "Si 1.942 1.943 37.624", "Si 5.827 5.829 37.623", "Si 1.942 5.828 37.623", "Si 5.827 1.942 37.623", "Si 3.885 1.943 38.975", "Si -0.001 5.828 38.975", "Si 3.885 5.828 38.975", "Si -0.001 1.943 38.975", "Si 0.000 0.000 40.326", "Si 3.885 3.885 40.327", "Si 3.885 0.000 40.327", "Si -0.001 3.886 40.327", "Si 1.942 0.000 41.678", "Si 5.828 3.886 41.678", "Si 5.828 0.000 41.678", "Si 1.943 3.886 41.678", "Si 1.943 1.943 43.030", "Si 5.828 5.828 43.030", "Si 1.943 5.829 43.030", "Si 5.828 1.943 43.030", "Si 3.886 1.943 44.381", "Si 0.000 5.828 44.381", "Si 3.886 5.829 44.381", "Si 0.000 1.943 44.382", "Si 0.000 0.000 45.732", "Si 3.886 3.886 45.732", "Si 3.886 0.000 45.734", "Si 0.001 3.886 45.734", "Si 1.942 0.001 47.084", "Si 5.828 3.886 47.084", "Si 5.830 0.001 47.085", "Si 1.945 3.886 47.086", "Si 1.944 1.942 48.437", "Si 5.829 5.828 48.436", "Si 1.944 5.830 48.436", "Si 5.829 1.944 48.436", "Si 3.887 1.941 49.788", "Si 0.001 5.826 49.788", "Si 3.887 5.831 49.788", "Si 0.001 1.946 49.788", "Si -0.001 0.001 51.133", "Si 3.885 3.886 51.133", "Si 3.890 0.000 51.146", "Si 0.004 3.886 51.146", "Si 1.938 0.000 52.485", "Si 5.823 3.886 52.485", "Si 5.837 0.000 52.498", "Si 1.952 3.886 52.497", "Si 1.946 1.936 53.843", "Si 5.832 5.821 53.844", "Si 1.946 5.836 53.843", "Si 5.831 1.950 53.844"], "doped": ["Si 3.890 1.916 0.686", "Si 0.005 5.802 0.686", "Si 3.890 5.855 0.686", "Si 0.005 1.970 0.686", "Ge -0.025 0.000 2.047", "Ge 3.860 3.886 2.046", "Si 3.917 0.000 2.061", "Si 0.031 3.886 2.061", "Ge 1.965 0.001 3.445", "Ge 5.850 3.887 3.445", "Si 5.816 0.001 3.458", "Si 1.930 3.886 3.458", "Si 1.947 1.960 4.820", "Si 5.833 5.846 4.821", "Si 1.947 5.813 4.821", "Si 5.833 1.928 4.820", "Si 3.890 1.923 6.162", "Si 0.004 5.809 6.162", "Si 3.890 5.850 6.163", "Si 0.004 1.965 6.162", "Ge -0.019 0.002 7.528", "Ge 3.867 3.887 7.529", "Si 3.911 0.002 7.533", "Si 0.025 3.887 7.532", "Ge 1.967 0.003 8.928", "Ge 5.854 3.887 8.928", "Si 5.814 0.002 8.929", "Si 1.927 3.887 8.929", "Si 1.946 1.964 10.298", "Si 5.833 5.850 10.297", "Si 1.946 5.812 10.297", "Si 5.833 1.926 10.298", "Si 3.889 1.926 11.639", "Si 0.004 5.811 11.639", "Si 3.889 5.851 11.636", "Si 0.004 1.965 11.641", "Ge -0.019 0.002 13.008", "Ge 3.866 3.890 13.004", "Si 3.909 0.002 13.006", "Si 0.023 3.889 13.010", "Ge 1.969 0.002 14.406", "Ge 5.850 3.891 14.405", "Si 5.810 0.002 14.406", "Si 1.928 3.891 14.405", "Si 1.949 1.966 15.771", "Si 5.829 5.851 15.778", "Si 1.947 5.812 15.778", "Si 5.827 1.927 15.771", "Si 3.888 1.926 17.119", "Si 0.002 5.811 17.115", "Si 3.888 5.852 17.124", "Si 0.002 1.968 17.102", "Ge -0.023 0.011 18.471", "Ge 3.865 3.887 18.492", "Si 3.907 0.006 18.491", "Si 0.023 3.883 18.476", "Ge 1.956 0.014 19.882", "Ge 5.861 3.878 19.884", "Si 5.817 0.014 19.881", "Si 1.916 3.879 19.884", "Si 1.930 1.966 21.272", "Si 5.866 5.854 21.233", "Si 1.906 5.812 21.234", "Si 5.841 1.924 21.272", "Si 3.885 1.927 22.589", "Si 0.000 5.812 22.627", "Si 3.886 5.865 22.497", "Si 0.000 1.966 22.637", "Ge -0.021 -0.002 24.008", "Ge 3.858 4.006 23.937", "Si 3.911 -0.091 23.941", "Si 0.017 3.893 24.001", "Ge 1.935 -0.037 25.455", "Ge 5.894 3.919 25.458", "Si 5.838 -0.039 25.442", "Si 1.874 3.922 25.443", "Si 1.842 1.975 26.913", "Si 5.833 5.854 26.857", "Si 1.933 5.799 26.857", "Si 5.925 1.904 26.915", "Si 3.884 1.946 28.240", "Si -0.002 5.836 28.209", "Si 3.883 5.821 28.195", "Si -0.001 1.937 28.325", "Si 0.006 -0.033 29.615", "Si 3.890 3.897 29.575", "Si 3.877 -0.015 29.565", "Si -0.008 3.920 29.602", "Si 1.954 -0.009 30.946", "Si 5.819 3.892 30.945", "Si 5.814 -0.007 30.932", "Si 1.948 3.890 30.932", "Si 1.944 1.944 32.279", "Si 5.820 5.830 32.292", "Si 1.948 5.823 32.292", "Si 5.824 1.940 32.278", "Si 3.884 1.943 33.631", "Si -0.002 5.827 33.631", "Si 3.884 5.826 33.644", "Si -0.002 1.940 33.625", "Si -0.001 0.000 34.978", "Si 3.885 3.882 34.985", "Si 3.883 0.002 34.983", "Si -0.003 3.882 34.977", "Si 1.940 0.001 36.329", "Si 5.829 3.883 36.329", "Si 5.828 0.000 36.327", "Si 1.939 3.883 36.327", "Si 1.940 1.942 37.677", "Si 5.827 5.827 37.674", "Si 1.940 5.827 37.674", "Si 5.828 1.941 37.677", "Si 3.884 1.942 39.023", "Si -0.002 5.828 39.023", "Si 3.884 5.827 39.021", "Si -0.002 1.942 39.025", "Si -0.001 -0.002 40.371", "Si 3.884 3.885 40.370", "Si 3.884 -0.001 40.370", "Si -0.002 3.885 40.371", "Si 1.942 -0.001 41.718", "Si 5.827 3.885 41.718", "Si 5.827 -0.001 41.718", "Si 1.942 3.885 41.718", "Si 1.942 1.942 43.065", "Si 5.827 5.828 43.066", "Si 1.942 5.828 43.066", "Si 5.827 1.942 43.065", "Si 3.885 1.942 44.413", "Si -0.001 5.827 44.413", "Si 3.885 5.828 44.413", "Si -0.001 1.943 44.412", "Si 0.000 0.000 45.759", "Si 3.885 3.885 45.760", "Si 3.886 0.000 45.761", "Si 0.000 3.885 45.761", "Si 1.942 0.000 47.107", "Si 5.828 3.885 47.107", "Si 5.830 0.000 47.109", "Si 1.944 3.885 47.109", "Si 1.944 1.941 48.455", "Si 5.830 5.827 48.455", "Si 1.944 5.829 48.455", "Si 5.830 1.943 48.455", "Si 3.887 1.940 49.803", "Si 0.001 5.825 49.803", "Si 3.887 5.831 49.803", "Si 0.001 1.945 49.803", "Si 0.000 0.000 51.144", "Si 3.885 3.885 51.144", "Si 3.891 0.000 51.156", "Si 0.005 3.885 51.156", "Si 1.939 0.000 52.491", "Si 5.824 3.886 52.491", "Si 5.838 0.000 52.504", "Si 1.953 3.886 52.504", "Si 1.947 1.936 53.846", "Si 5.833 5.821 53.846", "Si 1.947 5.836 53.846", "Si 5.833 1.950 53.846", "Na 3.886 1.965 25.419"]}, "run_times": ["r²SCAN relaxation in our DFT code, 37 runs (160 to 321 atoms): 82 to 290 s each on 16 vCPUs (AMD EPYC, Intel Xeon).", "search of the dopant's sites with the learned potential PET-MAD (160 atoms): 403 s on 16 vCPUs (AMD EPYC).", "r²SCAN single point in our DFT code, 25 runs (2 to 161 atoms): 8 to 441 s each on 16 vCPUs (AMD EPYC, Intel Xeon).", "HSE06 single point in our DFT code, 5 runs (160 to 161 atoms): 98 to 176 s each on 32 vCPUs (AMD EPYC).", "HSE06 single point in our DFT code, 5 runs (160 to 161 atoms): 112 to 137 s each on 16 vCPUs (AMD EPYC).", "r²SCAN single point in our DFT code, 4 runs (320 to 321 atoms): 146 to 360 s each on 32 vCPUs (AMD EPYC).", "r²SCAN band edges of a bulk crystal in our DFT code, 4 runs (2 to 8 atoms): 5 to 10 s each on 16 vCPUs (AMD EPYC).", "HSE06 band edges of a bulk crystal in our DFT code, 2 runs (2 to 8 atoms): 11 to 12 s each on 16 vCPUs (AMD EPYC)."]}